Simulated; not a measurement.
{"subject": "a clean grain boundary", "material": "Nb (bcc)", "boundary": "Σ55 (756)[11-2] symmetric tilt boundary", "method": "Plane-wave PAW DFT in our DFT code, at 0 K, without vibrations or spin–orbit coupling. The cell is a periodic bicrystal of 84 atoms, with two equivalent boundaries about 13 Å apart. r²SCAN relaxed its atoms (to 0.01 eV/Å, from a shaken start in place of the program's test for saddles) and its third vector, with the other two held at r²SCAN's bulk lattice. The boundary's energy is the bicrystal's excess over the perfect crystal, on the same k-points in the plane. The work of separation is the energy to part one boundary into two faces in the same repeat, so it has no plastic work and no larger reconstruction. The faces are as the cut leaves them, and may keep part of the boundary. r²SCAN relaxed the faces on a coarser mesh, and their energy is on the bicrystal's. The values in PBEsol and RPBE are single points on r²SCAN's structures, scaled evenly to each method's own bulk volume. The bicrystal's mesh has 54 k-points, a Gaussian smearing of 0.15 eV is extrapolated to none, and the smooth cutoff's middle is 450 eV in r²SCAN, 450 eV in PBEsol and 450 eV in RPBE. The search for lower electronic states was on for these energies.", "search": "Potentials only proposed the structures. 3,686 trials, many with annealing, varied the grains' slide and the boundary's number of atoms, in repeats of up to 2 coincidence cells. Most ran on the learned potential NEP89, and the learned potential PET-MAD ranked the best. The first two searches, which were independent, ended on the same energy. r²SCAN relaxed 5 candidates, and this is the lowest that ended soundly, or the simplest within 0.003 J/m² plus 0.7% of it. The cut is the weakest that the potential found among 82 flat and wavy ones, with the two weakest compared in r²SCAN.", "lab_check": "This sort missed its lab check, of clean boundaries in metals. The median of three of our higher-energy boundaries stood for a polycrystal. The energies were measured hot, and ours are at 0 K. Works of separation are unchecked.", "our_tests": "These are of samples from all our crystals. Of 62 boundaries searched again, about three times as long and from other seeds, 4 fell by 3 to 5% in energy and no other by over 1%. In 30, grains 1.7 times as thick changed the energy by 1.3% on average (at most 6.5%), and the excess volume by 0.03 Å (10% of its mean). Relaxing 13 again, with no symmetry and the program's own tolerances and test for saddles, left 12 within 0.5%, while one grain of the other transformed. On six, VASP's r²SCAN was within 3% of our DFT code's in the work of separation, and in the energy within 4%, or 0.003 J/m² for a twin of 0.02.", "doubts": ["Some of these results are doubtful; see the notes after them."], "geometry": {"relation": "The upper grain is the lower one turned by 180° about the boundary's normal.", "disorientation_deg": 57.6, "lower_grain's_directions": {"x": "[11-2]", "y": "[-8 10 1]"}, "r²SCAN_lattice_constants_A": [3.303, 3.303, 3.303], "in_series": ["symmetric tilt about [11-2], at 164.5° (the tilt angle, which is 0° on (1-10))"]}, "boundary_energy_J_m2": {"r²SCAN": 1.237, "PBEsol": 1.321, "RPBE": 1.182}, "work_of_separation_J_m2": {"r²SCAN": 3.82, "PBEsol": 4.0, "RPBE": 3.26}, "agreement": "The methods agree on the sign of the boundary's energy, and span 11% of r²SCAN's value. The methods agree on the sign of the work of separation, and span 19% of r²SCAN's value.", "r²SCAN_plain_faces": {"about": "r²SCAN relaxed the perfect crystal's slab, 14 Å thick or more and in its smallest repeat, at the flat cut on this plane that the potential found weakest. Where the grains' planes differ, it's the mean of their two slabs. The work to those faces is the work of that cleaving less the boundary's energy.", "work_of_cleaving_the_perfect_crystal_J_m2": 5.07, "work_of_separation_to_those_faces_J_m2": 3.83}, "r²SCAN_form": {"about": "A bond joins atoms within 3.99 Å. An atom is disturbed if its nearest shells, of twelve or more atoms, lie, as a root mean square, over a tenth of the shortest bond from their places in either grain. A hole's radius is the distance from its middle to the nearest nucleus. Counts are for one boundary.", "excess_volume_A3_per_A2": 0.11, "repeat_in_coincidence_cells": 1, "repeat's_area_A2": 57.2, "the_boundary's_plane_is": "no mirror or glide plane", "disturbed_atoms_per_nm2": 29.7, "net_bonds_missing_per_nm2": 3.5, "bonds_cut_in_separation_per_nm2": 59.4, "shortest_distances_A": {"bicrystal": {"Nb–Nb": 2.47}, "bulk": {"Nb–Nb": 2.86}}, "roomiest_hole's_radius_A": {"bicrystal": 2.14, "bulk": 1.85}}, "r²SCAN_sites": {"about": "The 12 most disturbed of the boundary's unlike sites, and then the bulk's.", "columns": ["element", "height_over_the_boundary_A", "in_each_repeat", "bonds", "shortest_bond_A", "mean_bond_A", "voronoi_volume_A3", "bader_charge_e"], "rows": [["Nb", -0.02, 1, 12, 2.47, 2.96, 16.6, -0.26], ["Nb", 0.15, 1, 12, 2.62, 2.95, 17.4, -0.17], ["Nb", 0.16, 1, 14, 2.68, 3.07, 18.4, 0.06], ["Nb", 1.51, 1, 12, 2.54, 2.92, 16.9, -0.18], ["Nb", 0.57, 1, 15, 2.68, 3.21, 19.7, -0.01], ["Nb", -2.42, 1, 13, 2.47, 3.0, 16.9, -0.16], ["Nb", 0.1, 1, 16, 2.75, 3.22, 19.9, 0.15], ["Nb", -1.22, 1, 13, 2.74, 3.03, 18.5, 0.01], ["Nb", 1.52, 1, 13, 2.74, 3.0, 18.0, 0.0], ["Nb", -1.01, 1, 14, 2.54, 3.07, 17.2, -0.1], ["Nb", -1.42, 1, 14, 2.81, 3.09, 19.2, 0.14], ["Nb", -1.58, 1, 14, 2.81, 3.13, 19.9, 0.1], ["Nb", "bulk", null, 14, 2.86, 3.05, 18.0, 0.0]]}, "r²SCAN_other_forms": [{"repeat_in_coincidence_cells": 1, "boundary_energy_J_m2": 1.238, "excess_volume_A3_per_A2": 0.1}, {"repeat_in_coincidence_cells": 2, "boundary_energy_J_m2": 1.26, "excess_volume_A3_per_A2": 0.11}], "r²SCAN_structure": {"about": "The relaxed bicrystal, in Cartesian Å. One boundary lies at z = 13.33, and the other at about 0.", "cell": [[8.092, 0.0, 0.0], [-1.349, 7.072, 0.0], [0.0, 0.0, 26.669]], "atoms": ["Nb 4.06 4.02 0.10", "Nb 5.34 1.56 0.15", "Nb 0.01 6.23 0.16", "Nb -0.01 1.42 0.57", "Nb 2.66 6.23 1.51", "Nb 6.75 3.86 1.52", "Nb 2.63 1.57 1.65", "Nb 5.41 6.32 1.89", "Nb 1.32 3.96 2.55", "Nb 5.40 1.66 2.77", "Nb -0.09 6.42 3.01", "Nb 4.04 4.09 3.30", "Nb -0.01 1.75 3.67", "Nb 2.68 6.54 4.09", "Nb 6.69 4.22 4.29", "Nb 2.65 1.89 4.63", "Nb 5.40 6.66 4.92", "Nb 1.32 4.32 5.29", "Nb 5.36 2.03 5.54", "Nb -0.06 6.77 5.86", "Nb 4.02 4.46 6.19", "Nb -0.02 2.14 6.54", "Nb 2.66 6.89 6.83", "Nb 6.70 4.60 7.13", "Nb 2.63 2.26 7.46", "Nb 5.39 7.00 7.79", "Nb 1.29 4.71 8.11", "Nb 5.34 2.38 8.31", "Nb 1.27 0.06 8.74", "Nb 4.02 4.84 9.03", "Nb -0.01 2.51 9.38", "Nb 3.97 0.17 9.63", "Nb 6.68 5.00 10.07", "Nb 2.59 2.65 10.30", "Nb 6.76 0.33 10.64", "Nb 1.31 5.11 10.89", "Nb 5.30 2.68 10.91", "Nb 1.26 0.49 11.75", "Nb 4.08 5.28 11.91", "Nb -0.02 3.01 12.12", "Nb 4.02 0.61 12.32", "Nb 5.43 3.25 13.31", "Nb 2.68 3.05 13.43", "Nb 1.40 5.52 13.49", "Nb 6.74 0.84 13.50", "Nb 6.75 5.65 13.91", "Nb 4.08 0.84 14.85", "Nb 0.00 3.21 14.85", "Nb 4.11 5.50 14.98", "Nb 1.33 0.75 15.23", "Nb 5.42 3.12 15.89", "Nb 1.34 5.41 16.11", "Nb 6.83 0.65 16.34", "Nb 2.70 2.98 16.63", "Nb 6.75 5.32 17.00", "Nb 4.06 0.53 17.42", "Nb 0.05 2.85 17.63", "Nb 4.10 5.18 17.96", "Nb 1.35 0.41 18.26", "Nb 5.43 2.75 18.62", "Nb 1.39 5.04 18.88", "Nb 6.81 0.31 19.19", "Nb 2.73 2.61 19.52", "Nb 6.77 4.94 19.87", "Nb 4.08 0.18 20.17", "Nb 0.04 2.47 20.46", "Nb 4.12 4.81 20.79", "Nb 1.35 0.07 21.13", "Nb 5.45 2.36 21.44", "Nb 1.40 4.69 21.64", "Nb 5.47 7.01 22.08", "Nb 2.73 2.23 22.36", "Nb 6.76 4.56 22.72", "Nb 2.78 6.90 22.97", "Nb 0.06 2.07 23.40", "Nb 4.16 4.43 23.64", "Nb -0.02 6.74 23.98", "Nb 5.43 1.97 24.22", "Nb 1.44 4.39 24.25", "Nb 5.48 6.59 25.09", "Nb 2.66 1.79 25.25", "Nb 6.76 4.06 25.45", "Nb 2.73 6.46 25.65", "Nb 1.32 3.82 26.65"]}, "notes_on_the_results": {"doubts": ["With all its atoms free, the cleaved cell's thin grains or its second boundary changed, and r²SCAN's work of separation was 3.81 J/m². So the half of it around that boundary was held, which can leave the work a few per cent high."]}, "run_times": ["search for the boundary's low forms, on the learned potential NEP89 (in LAMMPS) and the learned potential PET-MAD, 2 runs: 681 to 879 s each on 16 vCPUs (Intel Xeon).", "r²SCAN relaxation of the bulk, in our DFT code (1 atoms): 16 s on 16 vCPUs (AMD EPYC).", "r²SCAN relaxation of one form of the boundary, with single points of it and of the perfect crystal, in our DFT code, 2 runs (154 to 160 atoms): 659 to 1,360 s each on 32 vCPUs (AMD EPYC, Intel Xeon).", "r²SCAN relaxation of one form of the boundary, with single points of it and of the perfect crystal, in our DFT code, 3 runs (80 to 86 atoms): 927 to 1,189 s each on 16 vCPUs (Intel Xeon).", "r²SCAN single points of the bicrystal and the perfect crystal, in our DFT code, 3 runs (80 to 160 atoms): 52 to 105 s each on one H100.", "search for the weakest cut, on the learned potential PET-MAD, 2 runs (84 atoms): 62 to 77 s each on 16 vCPUs (AMD EPYC, Intel Xeon).", "r²SCAN relaxation and single point of the cleaved cell, in our DFT code, 5 runs (45 to 84 atoms): 47 to 90 s each on one H100.", "PBEsol relaxation of the bulk, in our DFT code (1 atoms): 12 s on 16 vCPUs (AMD EPYC).", "PBEsol single points of the bicrystal and the perfect crystal, in our DFT code (84 atoms): 33 s on one H100.", "PBEsol single point of the cleaved cell, in our DFT code (84 atoms): 29 s on one H100.", "RPBE relaxation of the bulk, in our DFT code (1 atoms): 12 s on 16 vCPUs (AMD EPYC).", "RPBE single points of the bicrystal and the perfect crystal, in our DFT code (84 atoms): 35 s on one H100.", "RPBE single point of the cleaved cell, in our DFT code (84 atoms): 38 s on one H100.", "search for the perfect crystal's weakest flat cut, on the learned potential PET-MAD (45 atoms): 40 s on 8 vCPUs (AMD EPYC)."]}